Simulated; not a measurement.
{"formula": "GdMn2O5", "space_group": "Pbam", "property": "Bader charges", "method": {"name": "r²SCAN+U (U = 1.7 eV on Mn), with Bader's analysis of the density", "program": "our DFT code", "known_error": "In our tests on over 100 crystals, our DFT code's and VASP's mean charges of an element differed by 0.01 e in the median, and by about 0.3 e at most, in perchlorates, where our DFT code's match a calculation with all the electrons."}, "notes": ["Sites are numbered by element in the order of the structure's list, and are given only where an element's atoms differ by 0.05 e or more.", "A Bader charge is not an oxidation state: in a salt it's usually smaller, and in an alloy it also counts how the atoms share the space.", "Our own script averages the atoms' charges, and gives any maximum of the density on a bond between two like atoms of a non-metal or metalloid to those atoms.", "The remaining notes are on the crystal's structure and ground state.", "In our tests on oxides, the gap in r²SCAN with a U missed measured ones by 0.5 eV on average, and was about as often too wide as too narrow.", "r²SCAN+U can choose the wrong magnetic order, or give one to a crystal that really has none."], "values": {"mean_charges_e": {"Gd": 2.21, "Mn": 1.91, "O": -1.2}, "charges_of_unlike_sites_e": {"Mn1": 2.0, "Mn2": 1.82, "O1": -1.25, "O2": -1.19, "O3": -1.13, "O4": -1.22}, "mean_basin_volumes_Å3": {"Gd": 13.9, "Mn": 7.8, "O": 12.0}}, "structure": {"cell": {"a": 7.352, "b": 8.552, "c": 5.701}, "sites": [["Gd", "4g", 0.1388, 0.3281, 0], ["Mn", "4e", 0, 0, 0.2558], ["Mn", "4h", 0.0881, 0.6501, 0.5], ["O", "4f", 0, 0.5, 0.2741], ["O", "4g", 0.1605, 0.0542, 0], ["O", "4h", 0.1513, 0.0657, 0.5], ["O", "8i", 0.1029, 0.7943, 0.2454]], "relaxed_in": "r²SCAN+U (U = 1.7 eV on Mn)", "starting_structure": "a measured one from the Crystallography Open Database"}, "ground_state": {"method": "r²SCAN+U", "program": "our DFT code", "energy_above_hull_meV_per_atom": 0, "magnetic_order": "antiferromagnetic"}, "run_times": {"this_property": ["Our DFT code, r²SCAN+U single point with Bader charges (64 atoms, 60 k-points, spin-polarised): 5.4 min on 16 vCPUs (AMD EPYC)."]}}